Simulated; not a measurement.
{"property": "core-level binding energies and their shifts (XPS)", "surface": "bare Pt(111)", "species": "What this step leaves on the surface.", "step": "Further dissociation, on bare Pt(111): first ZnEt₂ dissociates at its bond to Et; and in this step the fragment gives Et to the face", "equation": "ZnEt* → Zn* + Et*", "notation": "A star marks what is bound to the surface. Et is ethyl.", "molecules": ["ZnEt₂, diethylzinc (DEZ)"], "structure_from": "r²SCAN+rVV10 in our DFT code relaxed it, after a search with a learned potential. In that functional the step's energy is -0.09 eV, where a negative one is downhill. That doesn't show that the step occurs, and the product may have lower forms.", "series": ["Core levels after a step on several surfaces: first ZnEt₂ dissociates at its bond to Et; and in this step the fragment gives Et to the face, changing the surface", "Core levels after a step on bare Pt(111): ZnEt₂ loses one Et after another, the first as it arrives from the gas, changing the number of ligands already lost"], "slab": "The slab was cut from the bulk crystal, with 4 atomic layers. The lowest 2 are held at the bulk's places. Here its cell has 64 Pt, Zn, 4 C and 10 H in all, on 1.07 nm², which makes 0.94 of the added species per nm².", "definition": "A binding energy is the energy that takes one electron out of that atom's core shell, with the other electrons relaxed and the nuclei held, as in the main line of an X-ray photoelectron spectrum (XPS). It counts from the Fermi level. For a shift from a gas, the clean face's work function is added. A shift is this line less the other, so that a positive one is a higher binding energy. Its initial-state part is the change in the depth of the shell's Kohn–Sham level without a hole, and its final-state part is the rest, which is negative where the hole is better screened. Satellites, multiplets and vibrations are left out.", "method": "Plane-wave PAW DFT in VASP 6.6.1, in r²SCAN, RPBE and PBEsol, all on that one structure, with a cutoff of 450 eV, real-space projectors, Gaussian smearing of 0.15 eV, a Γ-centred 3×3 mesh, and the Coulomb kernel cut off across the vacuum. The PAW files are Pt, Zn, C and H. Each energy is the difference of two self-consistent total energies, with and without the hole (ΔSCF). The hole is spherical and has no spin, and the rest of the core is frozen. The runs have no spin. The electron goes to the Fermi level. Our own classical correction, for a charge and its mirror image with the calculated dipole, takes out the repulsion of the hole's periodic images. Charges are Bader's, from critic2, and count the hole's own. They're only a rough guide to a shift, since a hole makes its atom's basin swell, and the border between two atoms of one element moves easily. So a species' gain of Bader electrons overstates what the hole draws from the slab, most of all where its atom is bonded to the surface. A bond here is a distance within about 0.4 Å of the sum of two covalent radii.", "scale": "The calculation gives only differences, so each functional is made to match one measured line of each element, which no shift depends on: Zn 2p3/2 at 1021.8 eV from the Fermi level in zinc (as given by the X-Ray Data Booklet); C 1s at 290.84 eV in CH4 gas (as given by Wang and Chong, 2025); Pt 4f7/2 at 71.07 eV from the Fermi level in platinum (as given by NIST Technical Note 1289).", "known_errors": "Our lab check was on faces of metals, clean and with atoms or small molecules. r²SCAN missed 19 measured shifts of the substrate's own top atoms by 0.07 eV on average, or 20% of their mean size (RPBE by 0.06 eV and PBEsol by 0.06 eV), and by 0.1 at most, and had the right sign in 15 of the 15 of 0.2 eV or more. It missed 34 binding energies by 0.20 eV on average, or 0.05% (RPBE by 0.26 eV and PBEsol by 0.27 eV), and by 0.7 at most. In a change of those from one species or surface to another it missed by 0.29 eV, or 23% of the changes' mean size. That met our own marks. It had no case like this one, with such a species on this sort of substrate, so these values' errors may be larger. The scale of Zn is set in a metallic crystal, and carries over to other materials less well. On such scales r²SCAN's binding energies of gases were off from measurements by -0.1 to +0.1 eV for Sn, -1.2 to -0.3 eV for Ti, -1.1 to -0.3 eV for Cr, +0.3 to +0.4 eV for Fe and +0.2 to +0.9 eV for Co (at most 0.3%), and no other element was tested. A distance between such a line and another element's has that error too, and shifts between like compounds should be surer. On the molecules by which we chose the PAW files, r²SCAN's shifts differed on average from those of all-electron PySCF, whose whole core relaxes, by 0.14 eV for Zn (6%; 3 molecules; 0.29 eV in the final-state part alone), 0.05 eV for C (1%; 10 molecules; 0.03 eV in the final-state part alone) and 0.03 eV for Pt (2%; 3 molecules; 0.05 eV in the final-state part alone). In tests on Al, Cu or Ru, a line moved by 0.02 eV on average and 0.07 at most with the holes twice as far apart, at the same coverage (6 holes, in PBEsol); by 0.01 eV on average and 0.02 at most with a finer k-mesh (6 holes, in PBEsol); by 0.04 eV on average and 0.14 at most with a cutoff of 600 eV and exact projectors (6 holes, in r²SCAN). At the top of a tall species the holes' distance moved one by 0.11 eV. No thicker slab of a metal was tested. No shift of a surface species from a free molecule was checked against measurements, and such a one also has the error of the face's vacuum level. The lines are for this coverage, and include the field of the species in the other cells. In three PBEsol tests outside metals, a quarter of the coverage moved a line by 0.14 to 0.37 eV, or 14 to 27% of the species' change to the vacuum level. A line also depends on its structure: bonds 0.02 Å shorter moved one molecule's Hf 4f by 0.22 eV.", "doubts_on_the_structure": ["The program warned of the electronic state or energy of the path's end (unconfirmed nonmagnetic state)."], "substrate": {"about": "Its own lines are of a hole in a supercell of 64 atoms of the bulk crystal, at the slab's calculated lattice. The scales' crystals have lattices of their own, so even a pure metal's line can differ a little from the one that sets its scale.", "binding_energy_eV": {"Pt 4f7/2": {"r²SCAN": 71.06, "RPBE": 71.06, "PBEsol": 71.06}}, "clean_face's_work_function_eV": {"r²SCAN": 5.79, "RPBE": 5.53, "PBEsol": 5.84}, "work_function_with_the_species_in_r²SCAN_eV": 4.63}, "lines": [{"line": "Zn 2p3/2", "atom": "Zn1", "which_is": "Zn, bonded to 3 Pt of the surface", "atoms_like_it_with_itself": 1, "bond_lengths_ang": {"surface Pt": [2.45, 2.49, 2.49]}, "height_over_the_clean_face's_outermost_heavy_atom_ang": 1.9, "binding_energy_eV": {"r²SCAN": 1020.86, "RPBE": 1020.92, "PBEsol": 1020.91}, "shifts": [{"from": "free ZnEt2's Zn bonded to 2 C", "eV": {"r²SCAN": -1.77, "RPBE": -1.83, "PBEsol": -1.62}, "initial-state_part_in_r²SCAN_eV": 1.36, "final-state_part_in_r²SCAN_eV": -3.13}], "in_r²SCAN": {"bader_charge_without_and_with_the_hole_e": [0.52, 0.69], "species'_gain_of_bader_electrons_with_the_hole": 0.82, "correction_for_the_hole's_images_already_included_eV": 0.0}}, {"line": "C 1s", "atom": "C2", "which_is": "C in C2H5, bonded to 2 H and C, and to Pt of the surface", "atoms_like_it_with_itself": 2, "bond_lengths_ang": {"H": [1.09, 1.09], "C": [1.51], "surface Pt": [2.07]}, "height_over_the_clean_face's_outermost_heavy_atom_ang": 2.3, "binding_energy_eV": {"r²SCAN": 283.23, "RPBE": 283.29, "PBEsol": 283.33}, "shifts": [{"from": "free ZnEt2's C bonded to 2 H, C and Zn", "eV": {"r²SCAN": -0.44, "RPBE": -0.61, "PBEsol": -0.45}, "initial-state_part_in_r²SCAN_eV": 2.29, "final-state_part_in_r²SCAN_eV": -2.73}], "in_r²SCAN": {"bader_charge_without_and_with_the_hole_e": [-0.07, -1.02], "species'_gain_of_bader_electrons_with_the_hole": 0.82, "range_of_the_like_atoms'_initial-state_shifts_from_this_one_eV": [0.0, 0.08], "correction_for_the_hole's_images_already_included_eV": -0.02}}, {"line": "C 1s", "atom": "C3", "which_is": "C in C2H5, bonded to 3 H and C", "atoms_like_it_with_itself": 2, "bond_lengths_ang": {"H": [1.09, 1.09, 1.1], "C": [1.51]}, "height_over_the_clean_face's_outermost_heavy_atom_ang": 2.9, "binding_energy_eV": {"r²SCAN": 283.67, "RPBE": 283.74, "PBEsol": 283.65}, "shifts": [{"from": "free ZnEt2's C bonded to 3 H and C", "eV": {"r²SCAN": -0.91, "RPBE": -1.06, "PBEsol": -0.92}, "initial-state_part_in_r²SCAN_eV": 1.32, "final-state_part_in_r²SCAN_eV": -2.23}], "in_r²SCAN": {"bader_charge_without_and_with_the_hole_e": [-0.01, -1.12], "species'_gain_of_bader_electrons_with_the_hole": 0.57, "range_of_the_like_atoms'_initial-state_shifts_from_this_one_eV": [0.0, 0.06], "correction_for_the_hole's_images_already_included_eV": -0.06}}, {"line": "Pt 4f7/2", "atom": "Pt4", "which_is": "surface Pt bonded to 9 Pt, and to Zn of the species", "atoms_like_it_with_itself": 3, "bond_lengths_ang": {"Pt": "2.74 to 2.89", "species Zn": [2.49]}, "height_over_the_clean_face's_outermost_heavy_atom_ang": 0.0, "binding_energy_eV": {"r²SCAN": 70.95, "RPBE": 70.91, "PBEsol": 70.9}, "shifts": [{"from": "the substrate's own line", "eV": {"r²SCAN": -0.11, "RPBE": -0.16, "PBEsol": -0.16}, "initial-state_part_in_r²SCAN_eV": -0.36, "final-state_part_in_r²SCAN_eV": 0.25}], "in_r²SCAN": {"bader_charge_without_and_with_the_hole_e": [-0.18, -0.1], "range_of_the_like_atoms'_initial-state_shifts_from_this_one_eV": [-0.01, 0.05], "correction_for_the_hole's_images_already_included_eV": 0.0}}, {"line": "Pt 4f7/2", "atom": "Pt5", "which_is": "surface Pt bonded to 9 Pt, and to C of the species", "atoms_like_it_with_itself": 2, "bond_lengths_ang": {"Pt": "2.76 to 2.94", "species C": [2.07]}, "height_over_the_clean_face's_outermost_heavy_atom_ang": 0.2, "binding_energy_eV": {"r²SCAN": 71.53, "RPBE": 71.44, "PBEsol": 71.41}, "shifts": [{"from": "the substrate's own line", "eV": {"r²SCAN": 0.46, "RPBE": 0.38, "PBEsol": 0.34}, "initial-state_part_in_r²SCAN_eV": 0.0, "final-state_part_in_r²SCAN_eV": 0.46}], "in_r²SCAN": {"bader_charge_without_and_with_the_hole_e": [0.07, 0.09], "correction_for_the_hole's_images_already_included_eV": 0.0}}], "agreement_of_the_functionals": {"shifts_whose_sign_they_agree_on": 5, "shifts_whose_sign_they_disagree_on": 0, "their_mean_span": "0.14 eV, or 19% of the shifts' mean size"}, "clean_face's_top_atoms'_binding_energies_in_r²SCAN_eV": ["Pt bonded to 9 Pt, 0.0 Å deep: 70.72", "Pt bonded to 12 Pt, 2.3 Å deep: 71.01"], "structure": {"about": "In Å, with z along the outward normal. The atoms with lines are numbered, and the rest of the species and the slab's nearest atoms follow.", "cell_ang": [[11.102, 0.0, 0.0], [-5.551, 9.615, 0.0], [0.0, 0.0, 21.0]], "atoms": ["Zn1 0.00 0.00 0.00", "C2 -0.01 6.40 0.41", "C3 -1.18 7.07 1.08", "Pt4 -1.51 -0.79 -1.82", "Pt5 -2.88 1.66 -1.63", "C -2.45 2.88 1.12", "C -3.09 1.69 0.43", "H -2.58 2.78 2.20", "H -1.37 2.94 0.92", "H -2.90 3.82 0.80", "H -4.17 1.66 0.61", "H -2.66 0.74 0.77", "H -1.25 8.13 0.83", "H -2.13 6.60 0.81", "H -1.06 6.98 2.17", "H 0.06 5.34 0.65", "H 0.94 6.88 0.67", "Pt -0.07 6.45 -1.66", "Pt 1.39 -0.80 -1.85", "Pt -0.07 1.70 -1.81", "Pt -2.85 -3.17 -1.87", "Pt -4.25 -0.76 -1.86", "Pt -4.25 4.05 -1.87", "Pt -5.64 1.65 -1.87", "Pt -2.85 0.06 -4.10", "Pt -1.47 -2.34 -4.14", "Pt -0.08 -3.18 -1.86", "Pt -1.46 4.06 -1.87", "Pt 2.70 -3.18 -1.88", "Pt 4.11 -0.75 -1.87", "Pt -0.08 0.05 -4.12", "Pt -4.22 2.44 -4.12", "Pt -1.48 2.43 -4.09", "Pt 1.33 4.05 -1.87"]}, "run_times": ["the ground state of a slab in VASP, in PBEsol and then RPBE and then r²SCAN (79 atoms): 1,845 s on 16 vCPUs (Intel Xeon).", "a core hole of a slab in VASP, in PBEsol and then RPBE and then r²SCAN, 5 runs (79 atoms): 1,712 to 2,458 s each on 16 vCPUs (AMD EPYC, Intel Xeon)."]}